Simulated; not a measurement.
{"formula": "Pb4P6N12S", "space_group": "I-43m", "property": "band gap under pressure", "method": {"name": "r²SCAN, from cells of slightly less and more volume with the shape and atoms relaxed, at 0 K", "program": "dft", "known_error": "In our tests of r²SCAN on nine mostly stiff crystals without moments, the gap's dE/d ln V was on average 1.0 eV from the measured one and its dE/dP 7 meV per GPa, though a soft crystal's error per GPa can be many times that."}, "notes": ["The slopes leave out spin–orbit coupling, which can change them.", "The remaining notes are on the crystal's structure and ground state.", "The gap in r²SCAN is typically 20 to 30% too narrow, by our tests.", "With spin–orbit coupling a gap in r²SCAN is usually too narrow, so it needn't be nearer the real one than the gap without."], "caution": "Some of these results are doubtful; see the notes after them.", "values": {"gap_slope_with_pressure_meV_per_GPa": -16.5, "gap_slope_with_log_volume_eV": 2.56, "least_direct_gap_slope_with_log_volume_eV": null, "hydrostatic_bulk_modulus_GPa": 155}, "structure": {"cell": {"a": 8.868}, "sites": [["Pb", "8c", 0.1818, 0.1818, 0.1818], ["P", "12d", 0.25, 0.5, 0], ["N", "24g", 0.1505, 0.1505, 0.466], ["S", "2a", 0, 0, 0]], "relaxed_in": "r²SCAN", "starting_structure": "a guess, made by putting other elements into another crystal's structure, and relaxing or resizing it with learned potentials"}, "ground_state": {"method": "r²SCAN", "program": "dft", "energy_above_hull_meV_per_atom": 0, "band_gap_eV": 2.58, "band_gap_with_spin_orbit_eV": 2.4, "magnetic_order": "none"}, "notes_on_the_results": {"notes": ["With 2% less and more volume (steps of 0.02 in ln V), and the shape and atoms relaxed, the pressure changes by +3.22 and −2.99 GPa, which is a bulk modulus of 155 GPa.", "The r²SCAN gap changes by −55 meV when squeezed and by +47 meV when stretched, so dE/d ln V is 2.56 eV and dE/dP is −16.5 meV per GPa.", "The least direct gap changes by −40 meV when squeezed and by +31 meV when stretched. Those make no single slope. The squeezed side alone gives a dE/d ln V of 1.98 eV and the stretched side 1.53, and neither counts as a result."]}, "run_times": {"this_property": ["r²SCAN relaxation in a fixed cell, 3 runs (23 atoms, 5×5×5 k-mesh): from 7 s (2 steps) to 14 s (5 steps) on 16 vCPUs (Intel Xeon), summing to 35 s.", "r²SCAN single point with band energies, 3 runs (23 atoms, 3×3×3 k-mesh, bands at 10 k-points): 14 s each on 4 vCPUs (Intel Xeon), summing to 42 s.", "Together these used 12 vCPU-minutes."]}}